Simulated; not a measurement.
{"formula": "LaPd2Ga4", "space_group": "Pnma", "property": "orbital make-up of the electronic states", "method": {"name": "r²SCAN, with Löwdin's projections of the states", "program": "our DFT code", "known_error": "In our tests on 61 crystals, our DFT code and VASP agreed within 0.05 eV on a centre and 1 point on a share nine times in ten, but another choice of orbitals often changes a share by 10 to 60% of itself, and typically moves a centre by 0.1 eV, or by 0.3 for an early metal's d and 0.7 for a metal's p."}, "notes": ["Our DFT code projects the states on free atoms' orbitals, made orthogonal by Löwdin's method, and our own script averages over energy, so counts and shares are approximate.", "A shell's centre is the mean energy of the middle 80% of its filled states, over all its element's atoms, and its marks are the means around their 10% and 90% points. Its count includes its share of the bonds, so a formally empty shell has one too.", "Energies are from the Fermi level, and states are counted down to −12 eV, or −17 for La 5d, Ga 4s and Ga 4p. A shell may have gaps between its marks, so its centre is a mean and needn't be a level. Weight in a distant band can pull a mark far out, and the centre too.", "Densities of states are of both spins, and are converged to about 5%, except beside narrow peaks and in dips. Those at the Fermi level are averaged over about 0.1 eV, so beside a steep edge they take in its tail.", "The rest of the states lies in shells that aren't named, such as most elements' outer s, or in no orbital, as between the atoms. Most metals' empty p shells aren't projected on, so their neighbours' counts and shares take in part of that weight.", "The d shell of La is wide enough to take in part of the neighbours' states, so its weight in the filled states and at the Fermi level can be too high.", "The f shell of La is empty in the free atom, so its count is mixed in from other states, and its weight in the filled states and at the Fermi level depends much on the projection."], "caution": "The crystal's structure or ground state is in some doubt; see the notes after the results.", "structure": {"cell": {"a": 17.468, "b": 4.276, "c": 6.972}, "sites": [["La", "4c", 0.1215, 0.25, 0.0152], ["Pd", "4c", 0.232, 0.25, 0.5477], ["Pd", "4c", 0.4638, 0.25, 0.8286], ["Ga", "4c", 0.0918, 0.25, 0.5], ["Ga", "4c", 0.3024, 0.25, 0.2324], ["Ga", "4c", 0.3144, 0.25, 0.8464], ["Ga", "4c", 0.4596, 0.25, 0.2419]], "relaxed_in": "r²SCAN", "starting_structure": "a calculated one from the Alexandria database"}, "values": {"filled_shells": {"La 5d": {"electrons_per_atom": 2.1, "centre_eV": -2.39, "lower_mark_eV": -6.8, "upper_mark_eV": -0.4}, "La 4f": {"electrons_per_atom": 0.2, "centre_eV": -1.66, "lower_mark_eV": -4.9, "upper_mark_eV": -0.2}, "Pd 4d": {"electrons_per_atom": 9.2, "centre_eV": -3.71, "lower_mark_eV": -5.4, "upper_mark_eV": -2.3}, "Ga 4s": {"electrons_per_atom": 1.1, "centre_eV": -6.51, "lower_mark_eV": -9.5, "upper_mark_eV": -1.9}, "Ga 4p": {"electrons_per_atom": 2.0, "centre_eV": -3.34, "lower_mark_eV": -7.9, "upper_mark_eV": -0.6}}, "states_at_the_fermi_level_per_eV_per_atom": 0.36, "mean_states_per_eV_per_atom_in_ranges_from_the_fermi_level": {"−1.5 to 0 eV": 0.44, "−0.3 to 0 eV": 0.37, "0 to 0.3 eV": 0.34, "0 to 1.5 eV": 0.32}, "shares_at_the_fermi_level_percent": {"Ga 4p": 47, "La 5d": 23, "Pd 4d": 13, "Ga 4s": 7, "La 4f": 4, "the rest": 6}, "states_at_the_fermi_level_per_eV_per_atom_of_its_element": {"La 5d": 0.57, "La 4f": 0.098, "Pd 4d": 0.17, "Ga 4s": 0.041, "Ga 4p": 0.29}}, "ground_state": {"method": "r²SCAN", "program": "our DFT code", "energy_above_hull_meV_per_atom": 38, "magnetic_order": "none"}, "notes_on_the_results": {"notes": ["Within 1.5 eV of the Fermi level the density of states, per eV and atom and averaged over about 0.1 eV, is highest (0.56) at −1.25 eV. Within 1.5 eV of the Fermi level it is lowest (0.20) at +1.25 eV.", "The remaining notes are on the crystal's structure and ground state.", "The crystal's relaxation moved far from the starting structure."]}, "run_times": {"this_property": ["Our DFT code, r²SCAN single point with density of states (28 atoms, 120 k-points, 600-point k-mesh for the density of states): 4.5 min on 16 vCPUs (Intel Xeon)."]}}